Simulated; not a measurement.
{"formula": "Ce2Hf2O5Se2", "space_group": "I4/mmm", "property": "band gap", "method": {"name": "HSE06, without phonons or spin–orbit coupling", "program": "dft", "known_error": "We have no test on such magnets, and in our tests on 44 magnetic insulators of 3d metals HSE06 missed the measured gap by 0.7 eV on average."}, "notes": ["Spin–orbit coupling, which is left out, splits a partly filled f shell, and may change this gap markedly.", "Coordinates of k are in the reciprocal axes of the conventional cell.", "The remaining notes are on the crystal's structure and ground state.", "r²SCAN leaves the 4f electron of trivalent Ce at the Fermi level, which can make an insulator a metal. A partly filled 4f shell has several states in r²SCAN, and a calculation can end in one that is up to 0.1 eV per atom above the lowest.", "r²SCAN can choose the wrong magnetic order, or give one to a crystal that really has none."], "caution": "The crystal's structure or ground state is in some doubt; see the notes after the results.", "values": {"band_gap_eV": 2.32, "gap_type": "direct", "valence_top_at": "zone-boundary point k = (0, 0, 1)", "conduction_bottom_at": "zone-boundary point k = (0, 0, 1)", "least_direct_gap_eV": 2.32, "band_gap_with_spin_orbit_eV": null}, "structure": {"cell": {"a": 4.033, "c": 24.736}, "sites": [["Ce", "4e", 0, 0, 0.3354], ["Hf", "4e", 0, 0, 0.0782], ["O", "2a", 0, 0, 0], ["O", "8g", 0, 0.5, 0.0992], ["Se", "4e", 0, 0, 0.2042]], "relaxed_in": "r²SCAN", "starting_structure": "a calculated one from the Alexandria database"}, "ground_state": {"method": "r²SCAN", "program": "dft", "energy_above_hull_meV_per_atom": 21, "band_gap_eV": 0.53, "band_gap_with_spin_orbit_eV": 0.49, "magnetic_order": "ferromagnetic", "kind_of_order_is_decided_in_this_method": false}, "notes_on_the_results": {"notes": ["Both edges belong to the majority spin.", "HSE06 with spin–orbit coupling isn't set up here for magnets. The change that the coupling makes in r²SCAN would leave a gap of 2.27 eV, but what it does to this partly filled shell there needn't hold in HSE06.", "The remaining notes are on the crystal's structure and ground state.", "The magnetic order is undecided, since the lowest states are too close to rank with confidence.", "The gap depends on the order: in r²SCAN and on the same k-points, another state, with opposed spins and no net moment, has a gap that is 0.21 eV wider."]}, "run_times": {"this_property": ["HSE06 single point with band energies (11 atoms, 49 k-points, bands at 4 k-points, spin-polarised): 4.1 min on 16 vCPUs (Intel Xeon)."]}}